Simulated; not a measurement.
{"formula": "RbLi3Ta4O12", "space_group": "Im-3", "property": "effective masses", "method": {"name": "r²SCAN without spin–orbit coupling or phonons, as the bare bands' conductivity masses, averaged over each edge's carriers at 300 K", "program": "The DFT code and BoltzTraP2 26.3.1", "known_error": "We have no test on bands as narrow as its holes', whose masses depend strongly on the functional, and whose real carriers often hop as small polarons, while in our tests the electrons' masses of 12 semiconductors were 8% off HSE06's."}, "notes": ["The distance to the next band is the least at one k-point, among the states within 0.1 eV of the edge.", "Spin–orbit coupling on its heavy atoms can change the masses markedly.", "Coordinates of k are in the reciprocal axes of the conventional cell.", "The remaining notes are on the crystal's structure and ground state.", "In a wide-gap oxide of Ti, V, Nb, Ta, Mo or W, the gap in r²SCAN is typically 0 to 15% below the measured edge of absorption, by our tests."], "caution": "Some of these results are doubtful; see the notes after them.", "structure": {"cell": {"a": 7.659}, "sites": [["Rb", "2a", 0, 0, 0], ["Li", "6b", 0, 0.5, 0.5], ["Ta", "8c", 0.25, 0.25, 0.25], ["O", "24g", 0, 0.1977, 0.2993]], "relaxed_in": "r²SCAN", "starting_structure": "a calculated one from the Alexandria database"}, "values": {"electron_mass_mₑ": 0.58, "electron_density_of_states_mass_mₑ": 0.81, "effective_density_of_conduction_states_at_300_K_per_cm3": 1.8e+19, "conduction_bottom_at": "H", "distance_to_the_next_conduction_band_eV": 0.0, "hole_mass_mₑ": 6.5, "hole_density_of_states_mass_mₑ": 29, "effective_density_of_valence_states_at_300_K_per_cm3": 3.8e+21, "valence_top_at": "near k = (0.3, 0.17, 0.2)", "distance_to_the_next_valence_band_eV": 0.0}, "ground_state": {"method": "r²SCAN", "program": "dft", "energy_above_hull_meV_per_atom": 59, "magnetic_order": "none"}, "notes_on_the_results": {"notes": ["The valence band comes within 0.02 eV of its top at a point near k = (0.36, 0.01, 0.31) too.", "With spin–orbit coupling the conduction bottom is at Γ, so the electrons' masses may differ from these.", "With spin–orbit coupling the valence top is at Γ, so the holes' masses may differ from these."]}, "run_times": {"this_property": ["r²SCAN single point with band energies, 2 runs (20 atoms, 4×4×4 k-mesh): 7 s (bands at 1 k-point) and 11 s (bands at 23 k-points) on 4 vCPUs (Intel Xeon).", "r²SCAN single point with band energies, 5 runs (20 atoms, 4×4×4 k-mesh): from 6 s (bands at 134 k-points) to 41 s (bands at 320 k-points) on 16 vCPUs, summing to 89 s.", "BoltzTraP2, band interpolation and Boltzmann transport (20 atoms, 14 bands, 590 irreducible k-points): 25 s on 4 vCPUs (AMD EPYC).", "Together these used 27 vCPU-minutes."]}}